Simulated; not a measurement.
{"formula": "FrTmO2", "space_group": "P6_3/mmc", "property": "band gap", "method": {"name": "HSE06, without phonons or spin–orbit coupling, but for the values that name the coupling", "program": "our DFT code", "known_error": "In our tests on six semiconductors with 4f electrons in the core, HSE06's gap was narrower than the measured one, mostly an edge of absorption, by 0.35 eV on average and by up to 0.6."}, "notes": ["Real 4f levels can lie within the gap, and absorb light below it.", "The remaining notes are on the crystal's structure and ground state.", "Nearly all the compounds of Fr from which the hull is built are copies of like elements' compounds, so a missing competing phase is likelier than usual.", "Tm is calculated as trivalent, with its 4f electrons held in the core, so their moment and levels are left out. Its PAW file is pslibrary's, regenerated with an added f projector that was set by agreement with VASP.", "Tm's empty 4f level may really lie below the conduction band, and narrow the gap.", "The ground state's values with spin–orbit coupling are our DFT code's without it, plus the changes that VASP finds in r²SCAN, since our DFT code can't add it with our PAW files that hold 4f electrons in the core."], "values": {"band_gap_eV": 3.89, "gap_type": "indirect", "valence_top_at": "Γ", "conduction_bottom_at": "M", "least_direct_gap_eV": 4.25, "least_direct_gap_at": "M", "band_gap_with_spin_orbit_eV": 3.81, "least_direct_gap_with_spin_orbit_eV": 4.18}, "structure": {"cell": {"a": 3.516, "c": 13.84}, "sites": [["Fr", "2c", "1/3", "2/3", 0.25], ["Tm", "2a", 0, 0, 0], ["O", "4f", "1/3", "2/3", 0.5782]], "relaxed_in": "r²SCAN", "starting_structure": "a guess, made by putting other elements into another crystal's structure, with its cell estimated from like compounds, by learned potentials and a fit to DFT's volumes"}, "ground_state": {"method": "r²SCAN", "program": "our DFT code", "energy_above_hull_meV_per_atom": 64, "band_gap_eV": 3.13, "band_gap_with_spin_orbit_eV": 3.05, "magnetic_order_without_4f_moments": "none"}, "notes_on_the_results": {"notes": ["The gap with spin–orbit coupling is HSE06's, less the 0.08 eV that the coupling takes from the gap in VASP's r²SCAN on this structure. That is only an estimate. The least direct gap with it is estimated in the same way. The coupling can't be added in our DFT code, since our PAW files with 4f electrons in the core are only scalar-relativistic."]}, "run_times": {"this_property": ["Our DFT code, HSE06 single point with band energies (8 atoms, 54 k-points, bands at 3 k-points): 2.1 min on 16 vCPUs (Intel Xeon)."]}}